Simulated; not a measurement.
{"formula": "Ca2EuIrO6", "space_group": "R-3", "property": "plasma frequency and Fermi velocity", "method": {"name": "r²SCAN", "program": "The DFT code and BoltzTraP2 26.3.1", "known_error": "In our tests on 28 metals, its plasma frequencies missed the measured ones by 13% in the median and were mostly too high, most of all in the magnets Fe and FeSn, at 1.7 and 2.6 times the measured."}, "notes": ["BoltzTraP2 interpolated the bands from 2036 irreducible k-points. The sums over the Fermi surface are at 300 K, without spin–orbit coupling. The plasma frequency is Drude's, unscreened. All electrons are taken to have one mean free path λ, which isn't calculated. Correlations that make electrons heavier are left out.", "r²SCAN puts europium's filled 4f states too high, so the real crystal may be a semiconductor, with no Fermi surface.", "These are the figures of the magnetic order that is given, and can change much with that order.", "The remaining notes are on the crystal's structure and ground state.", "r²SCAN can make the volume of a compound of divalent Eu 5% too small. It also binds trivalent Eu too weakly, by about 0.6 eV for each Eu atom beyond its usual error, in our test against measurement.", "The magnetic orders were compared without spin–orbit coupling, which is strong on Ir, and can change which is lowest.", "r²SCAN can give a metal moments that are too large, or that the real one lacks, and can choose the wrong order."], "caution": "The crystal's structure or ground state is in some doubt; see the notes after the results.", "structure": {"cell": {"a": 5.832, "c": 13.687}, "sites": [["Ca", "6c", 0, 0, 0.2739], ["Eu", "3a", 0, 0, 0], ["Ir", "3b", 0, 0, 0.5], ["O", "18f", 0.0401, 0.2909, 0.5834]], "relaxed_in": "r²SCAN", "starting_structure": "a calculated one, made by putting other elements into a structure from the Materials Project or the Crystallography Open Database and relaxing it with the learned potential PET-OMat"}, "values": {"plasma_frequency_eV": 1.12, "rms_fermi_velocity_1e5_m_per_s": 1.38, "resistivity_times_mean_free_path_1e-16_ohm_m2": 63.8, "lowest_plasma_frequency_eV": 1.02, "highest_plasma_frequency_eV": 1.3, "resistivity_times_mean_free_path_along_best_axis_1e-16_ohm_m2": 48.6, "resistivity_times_mean_free_path_along_worst_axis_1e-16_ohm_m2": 75.5, "spin_polarisation_of_current_percent": 100}, "ground_state": {"method": "r²SCAN", "program": "dft", "energy_above_hull_meV_per_atom": 61, "magnetic_order": "ferrimagnetic"}, "notes_on_the_results": {"notes": ["The plasma frequency is 1.02 eV in the ab plane and 1.30 along c, with a root mean square of 1.12.", "The resistivity times λ is 75.5 × 10⁻¹⁶ Ω m² in the ab plane and 48.6 along c, with a harmonic mean of 63.8.", "The mean plasma frequency is 1.12 eV for the majority spin and 0.00 eV for the minority spin, which add in squares. In these sums the two spins have 0.34 and 0.00 states per eV and atom. With one relaxation time, the current's spin polarisation is 100%, in favour of the majority spin.", "The remaining notes are on the crystal's structure and ground state.", "Its Eu has a moment of about 6 μB, which marks it as trivalent, or nearly so. The real trivalent ion has no moment in its ground state, since its orbital moment, which is left out here, cancels its spin. r²SCAN also puts its one empty majority-spin 4f level at or just above the Fermi level, which closes any real gap or makes it far too narrow.", "r²SCAN puts europium's filled 4f states too high, which often closes a gap, and then makes its magnetic order unreliable. In that functional the crystal's electrons nearly fill whole bands, so the real one may well be a semiconductor."]}, "run_times": {"this_property": ["r²SCAN single point with band energies, 9 runs (10 atoms, 9×9×9 k-mesh, spin-polarised): from 18 s (bands at 320 k-points) to 63 s (bands at 679 k-points) on 16 vCPUs (Intel Xeon), summing to 5.4 min.", "BoltzTraP2, band interpolation and Boltzmann transport, 4 runs (10 atoms, 6 bands): from 4 s (90 irreducible k-points) to 30 s (2,036 irreducible k-points) on 4 vCPUs (AMD EPYC), summing to 46 s.", "Together these used 90 vCPU-minutes."]}}